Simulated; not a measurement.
{"formula": "Cu2(PO4)(OH)", "space_group": "P2_1/c", "property": "electric field gradients and quadrupole couplings", "method": {"name": "r²SCAN+U (U = 3 eV on Cu)", "program": "dft", "known_error": "In our tests on 74 crystals, none a known magnet or with a U, 83 quadrupole couplings lay typically 10% from the measured ones, but small ones can be far off, and in four salts with nearly degenerate d orbitals Fe's Mössbauer splittings were mostly 1.6 to 3 times too large."}, "notes": ["The gradients are for atoms at rest. Vzz is the tensor's principal value of largest size. A coupling is the size of eQVzz/h, for the isotope's tabulated quadrupole moment Q (Stone, IAEA, INDC(NDS)-0833, 2021). A site's number counts its element's sites in the structure's order.", "The gradients are those of the magnetic state, whose order, uneven filling of the orbitals or slight distortion can give a site a gradient or an asymmetry that the structure's symmetry forbids. Where it makes a site's atoms differ, the largest is given. An NQR line leaves out the hyperfine field of that order, which would split it.", "Our tests had no ²H. Where water or a CH₃, NH₃ or NH₄ group turns, a measured coupling is an average, and can be far smaller.", "The remaining notes are on the crystal's structure and ground state.", "In our tests on ten oxides and oxychlorides of divalent Cu, the gap in r²SCAN with a U missed measured ones by 0.4 eV on average, and was from 1.0 too narrow to 0.4 too wide.", "r²SCAN+U can choose the wrong magnetic order, or give one to a crystal that really has none."], "caution": "Some of these results are doubtful; see the notes after them.", "values": {"sites": {"Cu1": {"Vzz_1e21_V_per_m2": 23.6, "asymmetry": 0.36, "Vzz_axis": "towards a neighbouring O", "isotope": "63Cu", "quadrupole_coupling_size_MHz": 125, "highest_NQR_line_MHz": 64.0}, "Cu2": {"Vzz_1e21_V_per_m2": -19.9, "asymmetry": 0.06, "Vzz_axis": "at 86° to its shortest bond (to O)", "isotope": "63Cu", "quadrupole_coupling_size_MHz": 106, "highest_NQR_line_MHz": 52.9}, "H": {"Vzz_1e21_V_per_m2": 3.92, "asymmetry": 0.03, "isotope": "2H", "quadrupole_coupling_size_MHz": 0.271, "highest_NQR_line_MHz": 0.205}, "P": {"Vzz_1e21_V_per_m2": 2.36, "asymmetry": 0.74}, "O1": {"Vzz_1e21_V_per_m2": 9.19, "asymmetry": 0.93, "isotope": "17O", "quadrupole_coupling_size_MHz": 5.69, "highest_NQR_line_MHz": 1.52}, "O2": {"Vzz_1e21_V_per_m2": 8.93, "asymmetry": 0.89, "isotope": "17O", "quadrupole_coupling_size_MHz": 5.53, "highest_NQR_line_MHz": 1.49}, "O3": {"Vzz_1e21_V_per_m2": 8.9, "asymmetry": 0.48, "isotope": "17O", "quadrupole_coupling_size_MHz": 5.51, "highest_NQR_line_MHz": 1.59}, "O4": {"Vzz_1e21_V_per_m2": 8.4, "asymmetry": 0.47, "isotope": "17O", "quadrupole_coupling_size_MHz": 5.2, "highest_NQR_line_MHz": 1.5}, "O5": {"Vzz_1e21_V_per_m2": 9.32, "asymmetry": 0.65, "isotope": "17O", "quadrupole_coupling_size_MHz": 5.77, "highest_NQR_line_MHz": 1.62}}}, "structure": {"cell": {"a": 5.887, "b": 8.387, "c": 9.98, "beta": 126.25}, "sites": [["Cu", "4e", 0.1493, 0.126, 0.1376], ["Cu", "4e", 0.2513, 0.0018, 0.5018], ["H", "4e", 0.4331, 0.2101, 0.4225], ["P", "4e", 0.2272, 0.7483, 0.2334], ["O", "4e", 0.0675, 0.6161, 0.6027], ["O", "4e", 0.1334, 0.5879, 0.1341], ["O", "4e", 0.1498, 0.7493, 0.8546], ["O", "4e", 0.3748, 0.1034, 0.376], ["O", "4e", 0.4546, 0.2291, 0.6721]], "relaxed_in": "r²SCAN+U (U = 3 eV on Cu)", "starting_structure": "a measured one from the Crystallography Open Database"}, "ground_state": {"method": "r²SCAN+U", "program": "dft", "energy_above_hull_meV_per_atom": 0, "magnetic_order": "antiferromagnetic"}, "notes_on_the_results": {"notes": ["By Löwdin's projections, Cu1's d orbitals hold 9.22 electrons, and dxy + dx²−y² − (dxz + dyz)/2 − dz² is +0.71, with z along the axis of Vzz; Cu2's d orbitals hold 9.24 electrons, and dxy + dx²−y² − (dxz + dyz)/2 − dz² is −0.70, with z along the axis of Vzz. These counts move charge from anions to cations, so they compare only between sites with like neighbours, and to about 0.03 electron. A positive imbalance makes Vzz more positive, but uneven p orbitals, which aren't counted, often outweigh it.", "Where the asymmetry is near 1, Vzz's sign and axis say little.", "The remaining notes are on the crystal's structure and ground state.", "The electrons with a U may settle in several states, and this is the lowest that a search found in this cell."]}, "run_times": {"this_property": ["r²SCAN+U single point with electric field gradients (72 atoms, 60 k-points, spin-polarised): 3.5 min on 16 vCPUs (AMD EPYC).", "r²SCAN+U single point (72 atoms, 60 k-points, spin-polarised): 5.2 min on 16 vCPUs (AMD EPYC).", "Together these used 2.3 vCPU-hours."]}}